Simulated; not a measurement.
{"formula": "Mg2Pt5ZnSi2", "space_group": "P4/mbm", "property": "orbital make-up of the electronic states", "method": {"name": "r²SCAN, with Löwdin's projections of the states", "program": "our DFT code", "known_error": "In our tests on 61 crystals, our DFT code and VASP agreed within 0.05 eV on a centre and 1 point on a share nine times in ten, but another choice of orbitals often changes a share by 10 to 60% of itself, and typically moves a centre by 0.1 eV, or by 0.3 for an early metal's d and 0.7 for a metal's p."}, "notes": ["Our DFT code projects the states on free atoms' orbitals, made orthogonal by Löwdin's method, and our own script averages over energy, so counts and shares are approximate.", "A shell's centre is the mean energy of the middle 80% of its filled states, over all its element's atoms, and its marks are the means around their 10% and 90% points. Its count includes its share of the bonds, so a formally empty shell has one too.", "In our tests against measurement (in arXiv:1505.05245 and arXiv:2007.11150), r²SCAN put the d states of Zn and Cd 1.6 to 3.2 eV too high.", "Energies are from the Fermi level, and states are counted down to −12 eV, or −17 for Zn 3d and Si 3p. A shell may have gaps between its marks, so its centre is a mean and needn't be a level. Weight in a distant band can pull a mark far out, and the centre too.", "Densities of states are of both spins, and are converged to about 5%, except beside narrow peaks and in dips. Those at the Fermi level are averaged over about 0.1 eV, so beside a steep edge they take in its tail.", "The rest of the states lies in shells that aren't named, such as most elements' outer s, or in no orbital, as between the atoms. Most metals' empty p shells aren't projected on, so their neighbours' counts and shares take in part of that weight.", "These states are calculated without spin–orbit coupling, which would split Pt 5d."], "structure": {"cell": {"a": 9.295, "c": 3.562}, "sites": [["Mg", "4g", 0.1705, 0.6705, 0], ["Pt", "2c", 0, 0.5, 0.5], ["Pt", "8j", 0.0744, 0.2028, 0.5], ["Zn", "2a", 0, 0, 0], ["Si", "4g", 0.3697, 0.8697, 0]], "relaxed_in": "r²SCAN", "starting_structure": "a calculated one from the Alexandria database"}, "values": {"filled_shells": {"Pt 5d": {"electrons_per_atom": 9.1, "centre_eV": -4.31, "lower_mark_eV": -6.8, "upper_mark_eV": -2.3}, "Zn 3d": {"electrons_per_atom": 10.0, "centre_eV": -7.71, "lower_mark_eV": -8.0, "upper_mark_eV": -6.7}, "Si 3p": {"electrons_per_atom": 3.1, "centre_eV": -5.55, "lower_mark_eV": -8.3, "upper_mark_eV": -1.2}}, "states_at_the_fermi_level_per_eV_per_atom": 0.41, "mean_states_per_eV_per_atom_in_ranges_from_the_fermi_level": {"−1.5 to 0 eV": 0.26, "−0.3 to 0 eV": 0.36, "0 to 0.3 eV": 0.57, "0 to 1.5 eV": 0.32}, "shares_at_the_fermi_level_percent": {"Pt 5d": 46, "Si 3p": 23, "the rest": 31}, "states_at_the_fermi_level_per_eV_per_atom_of_its_element": {"Pt 5d": 0.37, "Zn 3d": 0.016, "Si 3p": 0.47}}, "ground_state": {"method": "r²SCAN", "program": "our DFT code", "energy_above_hull_meV_per_atom": 99, "magnetic_order": "none"}, "notes_on_the_results": {"notes": ["Within 1.5 eV of the Fermi level the density of states, per eV and atom and averaged over about 0.1 eV, is highest (0.65) at +0.15 eV. It stays above half of that from −0.28 to +0.42 eV. Within 1.5 eV of the Fermi level it is lowest (0.19) at −0.60 eV."]}, "run_times": {"this_property": ["Our DFT code, r²SCAN single point with density of states (20 atoms, 160 k-points, 882-point k-mesh for the density of states): 67 s on 16 vCPUs (Intel Xeon)."]}}